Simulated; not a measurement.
{"formula": "Fe2Pd3Pt2", "space_group": "C2/m", "property": "magnetocrystalline anisotropy and orbital moments", "method": {"name": "r²SCAN with spin–orbit coupling, in the projected form, by second variation, summed by tetrahedra", "program": "dft", "known_error": "On 20 ferromagnetic metals in our tests, given their measured structures and orders, it had the measured easy direction for 16 and the anisotropy constant within a factor of two for 10, but another order can reverse its sign. r²SCAN has no unique form for spins that can tilt. On 60 random magnets with small cells, in the DFT code but with smearing, older PAW data and coarser k-meshes, the spin–orbit part in its multicollinear form, which we trust less, differed from the projected form's by a median of 21%, and had the other sign for 6. In the projected form, second variation came within 10% of self-consistent runs for 56 of the 58 of those that had both."}, "notes": ["The anisotropy field is 2K/M, the magnetic hardness is √(K/μ₀M²), and the bound on the energy product is for a coercivity as large as that field.", "With so heavy an element, second variation can be a third off a self-consistent result.", "The anisotropy is for 0 K, and includes the dipolar energy. We haven't tested the orbital moments against measurements.", "An element's sites are numbered as they come in the structure.", "The remaining notes are on the crystal's structure and ground state.", "r²SCAN puts the magnetic metals Cr, Fe and Co too low in energy beside many of their compounds, so one that has been made can seem unstable, most of all where that element is among its competing phases.", "r²SCAN can give a metal moments that are too large, or that the real one lacks, and can choose the wrong order."], "values": {"anisotropy_constant_MJ_per_m3": 1.44, "anisotropy_energy_meV_per_magnetic_atom": 0.46, "easy_axis": "b", "hard_axis": "[1 0 −0.60]", "direction_is_clear_of_the_k_point_error": true, "anisotropy_field_T": 3.8, "magnetic_hardness_parameter": 1.4, "bound_on_the_energy_product_kJ_per_m3": 185, "spin_magnetisation_T": 0.96, "orbital_moments_μB": {"spins along b": {"Fe": 0.071, "Pd1": 0.013, "Pd2": 0.016, "Pt": 0.125}, "spins along [0.44 0 1]": {"Fe": 0.062, "Pd1": 0.007, "Pd2": 0.011, "Pt": 0.115}}}, "structure": {"cell": {"a": 8.479, "b": 3.907, "c": 6.256, "beta": 101.67}, "sites": [["Fe", "4i", 0.2925, 0, 0.8396], ["Pd", "2a", 0, 0, 0], ["Pd", "4i", 0.1395, 0, 0.4306], ["Pt", "4i", 0.4117, 0, 0.2579]], "relaxed_in": "r²SCAN", "starting_structure": "a calculated one from the Alexandria database"}, "ground_state": {"method": "r²SCAN", "program": "dft", "energy_above_hull_meV_per_atom": 10, "magnetic_order": "ferromagnetic"}, "notes_on_the_results": {"notes": ["Spin–orbit coupling is added to the collinear state by second variation. In r²SCAN the spin moments within atomic spheres are Fe 3.47, Pd1 0.31, Pd2 0.26, Pt 0.44 μB. The magnetic atoms are taken to be those of Fe.", "The easiest direction is b. Spins along [0.44 0 1] cost 0.46 meV per magnetic atom more, and along [1 0 −0.60], the hardest, 1.46. The barrier between the first two is K = 1.44 MJ/m³, to within about 0.10 from the k-points and how they are summed.", "In meV per magnetic atom, the energy along [0.44 0 1] less that along b is made of +0.374 from spin–orbit coupling in second variation with smearing, +0.063 from removing the smearing and +0.020 from the dipolar fields between the atoms (without a sample's shape). Half the change in each element's spin–orbit energy is Fe +0.213, Pd +0.311, Pt −0.112. That splits what two elements cause together equally between them, and would add up to the first part if second order were exact.", "Orbital moments are means over a site's atoms, projected on orthogonalised (Löwdin) atomic orbitals, in second variation, and positive where parallel to the atom's spin.", "The dipolar part is summed over the spin density of the run without spin–orbit coupling. It leaves out each atom's field on itself, taking an atom to be all the points that lie nearest to it.", "In its projected form, r²SCAN sees the spin density only along the direction that is being tested, so a tilt of the spins away from that direction has no exchange field.", "The finest k-mesh has 10,800 points. The directions' energies are summed on it by tetrahedra, which have no smearing but converge more slowly with the k-mesh. The density, the spin and orbital moments and the elements' shares have a Gaussian smearing of 0.1 eV. The PAW data and the cutoff, of 627 eV, are the defaults of the DFT code."]}, "run_times": {"this_property": ["r²SCAN single point (7 atoms, 400 k-points, spin-polarised): 36 s on 4 vCPUs (Intel Xeon).", "NumPy and SciPy, dipolar sum over the spin density: 4 s on 4 vCPUs (Intel Xeon).", "r²SCAN single point with force-theorem magnetic anisotropy, continued from the converged state, 2 runs (7 atoms, 400 k-points, spin-polarised): 7.0 min (3,200-point k-mesh for the non-self-consistent bands) and 16 min (10,800-point k-mesh for the non-self-consistent bands) on 4 vCPUs (Intel Xeon).", "Together these used 96 vCPU-minutes."]}}